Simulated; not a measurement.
{"formula": "SrNi2V2O8", "space_group": "R-3", "property": "magnetic ground state among collinear orders", "method": {"name": "r²SCAN+U (U = 2.4 eV on Ni and 1 eV on V)", "program": "dft", "known_error": "On oxides and halides with a U in our tests, it told rightly whether a magnet has a net moment or is an antiferromagnet in 158 of 184, missed measured ordered moments by 0.3 μB on average, and gave an order to 10 of 11 that really have none. Its competing phases and elements may have used any of our builds. Put on one zero, their energies agreed within 0.13 meV per atom in nine of ten, but about one magnetic run in fifty ended in another state."}, "notes": ["The moments are spins alone, and a site's is that within a sphere whose radius is about 0.4 of its atom's shortest bond.", "In our tests on oxides of divalent Mn or Ni, the gap in r²SCAN with a U was mostly too narrow, by up to 1.8 eV."], "caution": "Some of these results are doubtful; see the notes after them.", "structure": {"cell": {"a": 4.999, "c": 21.489}, "sites": [["Sr", "3a", 0, 0, 0], ["Ni", "6c", 0, 0, 0.1706], ["V", "6c", 0, 0, 0.4208], ["O", "6c", 0, 0, 0.3438], ["O", "18f", 0.0092, 0.3264, 0.1112]], "relaxed_in": "r²SCAN+U (U = 2.4 eV on Ni and 1 eV on V)", "starting_structure": "a calculated one from the Open Quantum Materials Database"}, "values": {"magnetic_order": "antiferromagnetic", "kind_of_order_is_decided_in_this_method": true, "net_moment_μB_per_formula_unit": 0.0, "site_moments_μB": {"Ni": [1.68, -1.68]}, "list_of_orders": [{"order": "the ground state's order (spins opposed in all of the Ni–Ni pairs at 2.89 Å and all at 7.33 Å)", "energy_meV_per_magnetic_atom": -24}, {"order": "spins opposed in all of the Ni–Ni pairs at 2.89 Å and none at 7.33 Å", "energy_meV_per_magnetic_atom": -24}, {"order": "spins opposed in 2/3 of the Ni–Ni pairs at 2.89 Å and all at 7.33 Å", "energy_meV_per_magnetic_atom": -16.6}, {"order": "spins opposed in 2/3 of the Ni–Ni pairs at 2.89 Å and none at 7.33 Å", "energy_meV_per_magnetic_atom": -16.6}, {"order": "parallel spins", "energy_meV_per_magnetic_atom": 0}]}, "ground_state": {"method": "r²SCAN+U", "program": "dft", "energy_above_hull_meV_per_atom": 27}, "notes_on_the_results": {"notes": ["By their coarse meshes of k-points, the list's energies can be several meV off.", "The crystal lies 27 meV per atom above another structure of this formula, a measured one (COD 2002120) in space group I4_1cd.", "Spins are opposed in all of the Ni–Ni pairs at 2.89 Å. The spins form alternating (101) layers, 1.4 to 2.8 Å apart.", "This is the lowest state found from nine collinear starts. The list's distances and energies, per Ni, are from rougher runs with fewer k-points, on the structure relaxed from parallel spins. With the full k-points, and relaxed only where that promised a gain, this state lies 24 meV per Ni below parallel spins. Relaxing this order promised next to no gain, so its structure is the one to which the parallel start relaxed. The list leaves out further states, from −8.0 up."]}}